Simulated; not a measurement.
{"material": "amorphous SrO on GaN", "family": "amorphous insulators on GaN and silicon carbide", "design": {"channel": "GaN", "host": "Sr", "guest": null, "share": 0.2, "nitrogen": 0}, "what": "one cell of amorphous SrO", "formula": "Sr50O50", "method": "Quenched from the melt with the learned potential PET-MAD, which also gave the vibrations, and relaxed with its cell in r²SCAN (our DFT code). The gap with vibrations is from one snapshot, so its difference from the gap at rest is noisy. A gap is at Γ. It passes over one filled level for every 20 anions, and up to as many empty ones that are spread over fewer than ten atoms. Our DFT code is version 0.2.0, and VASP is version 6.6.1, in our patched build r10. PET-MAD gives forces in two ways, as the gradient of its energy and by a quicker direct prediction, which needn't agree with it. This cell was quenched with the gradient, and the glasses in the method's own check against measurements with the direct forces. The optical permittivity is from r²SCAN in VASP.", "check_against_measurements": {"summary": "Barriers for holes were compared with 18 photoemission values from three groups, mostly of simple oxides on GaN. A change of insulator within one group's values was 0.63 eV off, against 1.03 eV for predicting no change, but among the metal oxides alone it was hardly better than predicting no change. Barriers for electrons failed the same check (1.6 eV off, no better than no change), and oxynitrides, the interface's own dipole and the other properties are unchecked.", "properties": {"barrier for holes": {"bar": "missed, with an error in a change of 0.63 eV, where 0.5 was allowed and predicting no change gives 1.03", "least_change_taken_as_resolved": "0.65 eV"}}, "failed": {"barrier for electrons": "an error in a change of 1.63 eV, against a bar of 0.50 and 1.60 for predicting no change"}}, "known_limit": "Against 12 measured cases on GaN and SiC, ten of this method's conduction edges were within about 0.8 eV, as often high as low. MgO's was about 3 eV too low, and that of an oxide of Al and Ti 1.5 eV too high. So a change in the barrier for electrons between insulators was no better than predicting none.", "caveats": ["By our own rule, a cell is partly crystallised if its cations' strongest Bragg peak is over half a perfect crystal's. Glassy ones have 0.15 to 0.4 of it, and some lie between.", "The hybrid's gaps of these glasses can miss those of real films by about 2 eV either way. Silica's is 9.9 eV against a measured 8.9 (Afanas'ev and Stesmans, 2000), and MgO's barriers on GaN are 2.3 eV for holes and 0.1 for electrons, against a measured 1.2 and 2.8 (Supardan and colleagues, 2019)."], "quench_ps": 13.8, "partly_crystallised": false, "density_g_cm3": 4.205, "optical_permittivity_zz": 3.349, "gap_ev": {"r2scan": 1.991, "hse06": 2.917, "dielectric_dependent_pbe0": 4.014, "dielectric_dependent_pbe0_with_vibrations": 3.949}, "cations": {"Sr": {"anions_around": 4.98, "median_bond_angstrom": 2.491}}, "largest_force_left_ev_angstrom": 0.015, "structure_from_learned_potential": {"lattice_angstrom": [[12.679, 0.0, 0.0], [0.0, 12.679, 0.0], [0.0, 0.0, 12.679]], "sites_fractional": [["Sr", 0.4767, 0.2947, 0.2217], ["O", 0.9001, 0.2528, 0.2799], ["O", 0.4643, 0.0442, 0.856], ["Sr", 0.9751, 0.4211, 0.3493], ["Sr", 0.7865, 0.9008, 0.5007], ["Sr", 0.1799, 0.491, 0.0676], ["Sr", 0.0555, 0.8846, 0.3025], ["Sr", 0.2851, 0.2286, 0.0174], ["O", 0.433, 0.1304, 0.1108], ["O", 0.3298, 0.3779, 0.138], ["O", 0.8189, 0.6296, 0.9253], ["Sr", 0.748, 0.8159, 0.2006], ["O", 0.9481, 0.1359, 0.9469], ["Sr", 0.5969, 0.0048, 0.7299], ["O", 0.8513, 0.3849, 0.0392], ["Sr", 0.2807, 0.4223, 0.8091], ["Sr", 0.0055, 0.2795, 0.0916], ["O", 0.4949, 0.5488, 0.6888], ["Sr", 0.6296, 0.0957, 0.4952], ["Sr", 0.3182, 0.7625, 0.3125], ["O", 0.9866, 0.6002, 0.7454], ["O", 0.4291, 0.9178, 0.2994], ["Sr", 0.8063, 0.2771, 0.8814], ["O", 0.0264, 0.1192, 0.6585], ["Sr", 0.856, 0.0683, 0.2578], ["Sr", 0.574, 0.0407, 0.2128], ["Sr", 0.164, 0.6722, 0.8105], ["O", 0.7114, 0.1085, 0.8517], ["Sr", 0.5583, 0.5489, 0.3352], ["Sr", 0.9718, 0.4967, 0.9114], ["Sr", 0.9181, 0.7688, 0.7156], ["O", 0.2672, 0.0376, 0.6284], ["Sr", 0.7474, 0.3141, 0.1847], ["Sr", 0.6944, 0.5088, 0.0059], ["Sr", 0.0877, 0.0157, 0.0283], ["Sr", 0.3506, 0.9711, 0.4803], ["O", 0.9957, 0.0469, 0.3936], ["Sr", 0.4385, 0.6627, 0.8391], ["O", 0.1909, 0.8845, 0.1667], ["O", 0.6459, 0.8957, 0.0622], ["Sr", 0.5392, 0.3655, 0.7371], ["O", 0.5805, 0.9111, 0.5451], ["Sr", 0.846, 0.6565, 0.4661], ["O", 0.0804, 0.648, 0.9915], ["O", 0.1983, 0.8473, 0.4347], ["Sr", 0.2665, 0.4567, 0.2932], ["Sr", 0.3693, 0.5251, 0.5565], ["Sr", 0.4678, 0.8979, 0.9613], ["O", 0.7024, 0.687, 0.3392], ["O", 0.5518, 0.1794, 0.3509], ["Sr", 0.0523, 0.4589, 0.6256], ["Sr", 0.2371, 0.7369, 0.056], ["Sr", 0.1178, 0.7054, 0.5454], ["O", 0.3076, 0.6144, 0.1919], ["O", 0.2155, 0.5683, 0.6585], ["Sr", 0.3688, 0.1602, 0.7469], ["Sr", 0.7942, 0.5317, 0.744], ["O", 0.0538, 0.3124, 0.4806], ["O", 0.791, 0.0557, 0.5952], ["O", 0.5542, 0.8182, 0.7928], ["Sr", 0.4362, 0.5247, 0.071], ["O", 0.7175, 0.9535, 0.3293], ["Sr", 0.7874, 0.0197, 0.0021], ["Sr", 0.5661, 0.8222, 0.3832], ["O", 0.3085, 0.8062, 0.8987], ["O", 0.9508, 0.8101, 0.508], ["Sr", 0.0826, 0.9586, 0.5605], ["O", 0.9132, 0.9023, 0.148], ["Sr", 0.5523, 0.1739, 0.9588], ["Sr", 0.4204, 0.2517, 0.4774], ["O", 0.7586, 0.688, 0.629], ["Sr", 0.1037, 0.1997, 0.319], ["O", 0.0996, 0.3962, 0.2213], ["Sr", 0.2385, 0.9439, 0.789], ["O", 0.7064, 0.1484, 0.1189], ["O", 0.8604, 0.879, 0.8666], ["O", 0.5238, 0.1788, 0.6273], ["Sr", 0.8765, 0.0437, 0.7668], ["O", 0.2741, 0.139, 0.3988], ["O", 0.9294, 0.3672, 0.7612], ["Sr", 0.0664, 0.2185, 0.8229], ["O", 0.5951, 0.4406, 0.1735], ["O", 0.1045, 0.8277, 0.7062], ["O", 0.1988, 0.0985, 0.8919], ["O", 0.682, 0.4108, 0.8425], ["Sr", 0.5736, 0.7251, 0.6262], ["O", 0.5583, 0.6444, 0.9818], ["O", 0.131, 0.3626, 0.9375], ["Sr", 0.9171, 0.1828, 0.5223], ["O", 0.419, 0.3004, 0.8746], ["O", 0.4249, 0.4186, 0.3906], ["Sr", 0.9362, 0.7622, 0.9985], ["O", 0.3047, 0.5625, 0.9324], ["O", 0.1432, 0.1429, 0.1435], ["O", 0.309, 0.3248, 0.6382], ["Sr", 0.3, 0.0404, 0.2208], ["O", 0.4499, 0.6778, 0.439], ["Sr", 0.6877, 0.7709, 0.9113], ["Sr", 0.1844, 0.2013, 0.5661], ["O", 0.0057, 0.563, 0.471]]}, "structure_after_r2scan": {"lattice_angstrom": [[12.951, -0.189, 0.031], [-0.189, 12.628, -0.072], [0.031, -0.072, 12.514]], "sites_fractional": [["Sr", 0.4782, 0.2959, 0.218], ["O", 0.9001, 0.2504, 0.2794], ["O", 0.4603, 0.0438, 0.8505], ["Sr", 0.9799, 0.4181, 0.3498], ["Sr", 0.7845, 0.8994, 0.4984], ["Sr", 0.183, 0.492, 0.068], ["Sr", 0.0562, 0.8815, 0.2995], ["Sr", 0.2848, 0.2277, 0.0159], ["O", 0.4322, 0.1295, 0.1076], ["O", 0.3324, 0.3777, 0.1371], ["O", 0.8212, 0.6307, 0.931], ["Sr", 0.7442, 0.8146, 0.1994], ["O", 0.9437, 0.1383, 0.9504], ["Sr", 0.5941, 0.0052, 0.7261], ["O", 0.8522, 0.3869, 0.0453], ["Sr", 0.2829, 0.4218, 0.8085], ["Sr", 0.0034, 0.2799, 0.093], ["O", 0.4902, 0.5496, 0.6891], ["Sr", 0.6345, 0.0983, 0.4916], ["Sr", 0.3197, 0.755, 0.3218], ["O", 0.9886, 0.5998, 0.7501], ["O", 0.4228, 0.9183, 0.2984], ["Sr", 0.8017, 0.2751, 0.8879], ["O", 0.0268, 0.1193, 0.6566], ["Sr", 0.8634, 0.0629, 0.2608], ["Sr", 0.5745, 0.0444, 0.208], ["Sr", 0.1653, 0.6694, 0.8117], ["O", 0.7112, 0.1026, 0.8482], ["Sr", 0.5593, 0.5505, 0.3385], ["Sr", 0.9717, 0.497, 0.9181], ["Sr", 0.9207, 0.7672, 0.7199], ["O", 0.2629, 0.0399, 0.6268], ["Sr", 0.7455, 0.3122, 0.1899], ["Sr", 0.6939, 0.5086, 0.0096], ["Sr", 0.0824, 0.016, 0.0254], ["Sr", 0.3401, 0.9741, 0.4749], ["O", 0.0014, 0.0456, 0.3904], ["Sr", 0.4394, 0.6647, 0.8396], ["O", 0.1802, 0.8904, 0.1569], ["O", 0.6451, 0.8966, 0.0634], ["Sr", 0.5373, 0.3697, 0.7368], ["O", 0.5916, 0.9084, 0.5447], ["Sr", 0.8418, 0.6555, 0.471], ["O", 0.0826, 0.6485, 0.9955], ["O", 0.1935, 0.843, 0.4338], ["Sr", 0.2705, 0.4515, 0.294], ["Sr", 0.366, 0.5209, 0.5569], ["Sr", 0.472, 0.8995, 0.9583], ["O", 0.6996, 0.695, 0.3491], ["O", 0.5617, 0.1868, 0.3469], ["Sr", 0.0459, 0.4563, 0.6306], ["Sr", 0.2389, 0.74, 0.0575], ["Sr", 0.1109, 0.7016, 0.5483], ["O", 0.3047, 0.6139, 0.1931], ["O", 0.2111, 0.5641, 0.6551], ["Sr", 0.3712, 0.1617, 0.7428], ["Sr", 0.7987, 0.5284, 0.7506], ["O", 0.0616, 0.3128, 0.4801], ["O", 0.7924, 0.0598, 0.5882], ["O", 0.5573, 0.8187, 0.7932], ["Sr", 0.4357, 0.5274, 0.0713], ["O", 0.7155, 0.9589, 0.3261], ["Sr", 0.783, 0.022, 0.0017], ["Sr", 0.5624, 0.8277, 0.3798], ["O", 0.3132, 0.8061, 0.898], ["O", 0.9473, 0.8097, 0.5174], ["Sr", 0.0815, 0.9565, 0.5651], ["O", 0.9103, 0.8986, 0.1527], ["Sr", 0.5507, 0.1773, 0.9547], ["Sr", 0.4266, 0.2508, 0.4753], ["O", 0.7586, 0.6808, 0.6383], ["Sr", 0.1103, 0.2, 0.3165], ["O", 0.1042, 0.3943, 0.222], ["Sr", 0.2429, 0.9442, 0.7914], ["O", 0.692, 0.1589, 0.1019], ["O", 0.8623, 0.8811, 0.869], ["O", 0.5256, 0.1791, 0.6249], ["Sr", 0.8718, 0.0452, 0.7636], ["O", 0.2766, 0.1408, 0.3948], ["O", 0.925, 0.3648, 0.7666], ["Sr", 0.0627, 0.2179, 0.8242], ["O", 0.5974, 0.4434, 0.1757], ["O", 0.1076, 0.8249, 0.7103], ["O", 0.1938, 0.0994, 0.8899], ["O", 0.6809, 0.407, 0.8448], ["Sr", 0.5782, 0.7216, 0.6245], ["O", 0.5615, 0.6412, 0.9801], ["O", 0.1313, 0.3658, 0.9331], ["Sr", 0.9238, 0.1803, 0.518], ["O", 0.4179, 0.3026, 0.8744], ["O", 0.4276, 0.418, 0.3891], ["Sr", 0.9411, 0.7645, 0.0001], ["O", 0.306, 0.5641, 0.9333], ["O", 0.143, 0.1456, 0.1395], ["O", 0.3195, 0.3252, 0.6343], ["Sr", 0.2985, 0.0379, 0.2133], ["O", 0.4502, 0.6781, 0.439], ["Sr", 0.69, 0.7697, 0.9094], ["Sr", 0.1874, 0.2037, 0.5657], ["O", 0.9928, 0.5589, 0.4776]]}, "run_times": ["r²SCAN and HSE06 on the channel's crystal in our DFT code (4 atoms): 11 s on 16 vCPUs (Intel Xeon).", "melt and quench of the insulator on the channel with PET-MAD, 10 runs (283 atoms): 1,301 to 3,777 s each on 16 vCPUs (AMD EPYC).", "r²SCAN relaxation of the stack in our DFT code, 10 runs (373 atoms): 446 to 1,446 s each on 16 vCPUs (AMD EPYC, Intel Xeon).", "melt, quench and vibrations of the glass with PET-MAD, on its energy's gradient, 6 runs (100 atoms): 2,763 to 3,463 s each on 4 vCPUs (AMD EPYC).", "r²SCAN relaxation of the glass in our DFT code, 6 runs (100 atoms): 162 to 831 s each on 16 vCPUs (AMD EPYC, Intel Xeon).", "levels of the glass in our DFT code, once with HSE06 and twice with dielectric-dependent PBE0, 6 runs (100 atoms): 266 to 469 s each on 16 vCPUs (AMD EPYC, Intel Xeon)."]}